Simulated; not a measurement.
{"formula": "Sr8IrAu2", "space_group": "C2/m", "property": "plasma frequency and Fermi velocity", "method": {"name": "r²SCAN+rVV10", "program": "The DFT code and BoltzTraP2 26.3.1", "known_error": "In our tests on 28 metals, its plasma frequencies missed the measured ones by 13% in the median and were mostly too high, most of all in the magnets Fe and FeSn, at 1.7 and 2.6 times the measured."}, "notes": ["BoltzTraP2 interpolated the bands from 2527 irreducible k-points. The sums over the Fermi surface are at 300 K, without spin–orbit coupling. The plasma frequency is Drude's, unscreened. All electrons are taken to have one mean free path λ, which isn't calculated. Correlations that make electrons heavier are left out."], "structure": {"cell": {"a": 14.3, "b": 8.743, "c": 7.436, "beta": 91.19}, "sites": [["Sr", "4i", 0.1207, 0, 0.3189], ["Sr", "4i", 0.3716, 0, 0.659], ["Sr", "8j", 0.1181, 0.2401, 0.8398], ["Ir", "2a", 0, 0, 0], ["Au", "4i", 0.2566, 0, 0.9989]], "relaxed_in": "r²SCAN+rVV10", "starting_structure": "a calculated one from the Alexandria database"}, "values": {"plasma_frequency_eV": 2.22, "rms_fermi_velocity_1e5_m_per_s": 3.44, "resistivity_times_mean_free_path_1e-16_ohm_m2": 36.6, "lowest_plasma_frequency_eV": 1.91, "highest_plasma_frequency_eV": 2.44, "resistivity_times_mean_free_path_along_best_axis_1e-16_ohm_m2": 31.7, "resistivity_times_mean_free_path_along_worst_axis_1e-16_ohm_m2": 45.0}, "ground_state": {"method": "r²SCAN+rVV10", "program": "dft", "energy_above_hull_meV_per_atom": 68, "magnetic_order": "none"}, "notes_on_the_results": {"notes": ["The plasma frequency is 2.44 eV along b, 2.26 at 10° from the normal to the ab plane and 1.91 at 10° from a, with a root mean square of 2.22. On their own k-mesh, these sums have 0.67 states per eV and atom at the Fermi level.", "The resistivity times λ is 31.7 × 10⁻¹⁶ Ω m² along b, 35.3 at 12° from the normal to the ab plane and 45.0 at 12° from a, with a harmonic mean of 36.6."]}, "run_times": {"this_property": ["r²SCAN+rVV10 single point with band energies, 10 runs (11 atoms, 96 k-points): from 14 s (bands at 48 k-points) to 72 s (bands at 1,264 k-points) on 16 vCPUs (AMD EPYC), summing to 6.1 min.", "BoltzTraP2, band interpolation and Boltzmann transport, 5 runs (11 atoms, 7 bands): from 2 s (48 irreducible k-points) to 33 s (2,527 irreducible k-points) on 4 vCPUs (AMD EPYC), summing to 45 s.", "Together these used 1.7 vCPU-hours."]}}